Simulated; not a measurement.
{"formula": "K3Rh2IrO6", "space_group": "C2/m", "property": "refractive index and optical absorption", "method": {"name": "r²SCAN by independent particles, moved to HSE06's gap, without excitons, local fields, phonons or spin–orbit coupling", "program": "dft", "known_error": "In our tests on 54 crystals with direct gaps over 1.2 eV, it missed the refractive index measured below the gap by 3% on average, while Abbe numbers were about a quarter too high, and absorption near the edge was often only half the measured."}, "notes": ["If p, d or f levels of Ir form a band edge, spin–orbit coupling mixes them, which can brighten a weak or forbidden transition, though not one that parity forbids, and can shrink the spread between polarisations.", "If this gap lies between the filled and the empty d levels of Ir and Rh, excitations within that shell can absorb light far below it.", "The onsets share the error of HSE06's gap. In our tests on 13 compounds of Ru, Rh or Os without moments, to which it gave under 2.3 eV, HSE06's gap was always wider than the measured one, by 0.35 eV on average.", "Coordinates of k are in the reciprocal axes of the conventional cell.", "The remaining notes are on the crystal's structure and ground state.", "In our tests on compounds of Rh, Ir, Pd, Pt or Au with oxygen or a halogen, the gap in r²SCAN was typically 30 to 50% narrower than HSE06's, which may itself be too wide.", "With spin–orbit coupling a gap in r²SCAN is usually too narrow, so it needn't be nearer the real one than the gap without."], "caution": "Some of these results are doubtful; see the notes after them.", "values": {"refractive_index_at_long_wavelengths": 2.32, "electronic_permittivity": 5.37, "refractive_index_at_589_nm": 2.44, "refractive_index_at_589_nm_by_polarisation": {"perpendicular to the ab plane": 2.12, "along a": 2.59, "along b": 2.59}, "birefringence_at_long_wavelengths": 0.363, "birefringence_at_589_nm": 0.466, "abbe_number": 12, "onset_of_direct_absorption_at_1_per_μm_eV": 3.17, "onset_above_band_gap_eV": 0.24, "onset_of_direct_absorption_at_10_per_μm_eV": 3.34, "direct_absorption_at_589_nm_per_μm": 0, "efficiency_of_an_ideal_solar_cell_0.5_μm_thick_by_direct_absorption_percent": 2.7}, "structure": {"cell": {"a": 5.581, "b": 9.667, "c": 5.936, "beta": 108.26}, "sites": [["K", "2a", 0, 0, 0], ["K", "4g", 0, 0.3336, 0], ["Rh", "4h", 0, 0.1667, 0.5], ["Ir", "2d", 0, 0.5, 0.5], ["O", "4i", 0.2222, 0, 0.6675], ["O", "8j", 0.2227, 0.3332, 0.6676]], "relaxed_in": "r²SCAN", "starting_structure": "a calculated one from the Alexandria database"}, "ground_state": {"method": "r²SCAN", "program": "dft", "energy_above_hull_meV_per_atom": 17, "magnetic_order": "none"}, "notes_on_the_results": {"notes": ["Every transition is moved up by 1.31 eV, which makes the least direct gap 3.17 eV, as in HSE06. The band gap in HSE06 is 2.93 eV, and without phonons nothing is absorbed between the two.", "The transition across r²SCAN's least direct gap, at a point near k = (0.16, 0.59, 0.11), is weak: its Kane energy 2|p|²/m is 0.02 eV, as a mean over polarisations. No transition at that point up to 3.0 eV higher has a mean Kane energy of 1 eV.", "Some polarisation reaches 1 per μm at 3.17 eV, and at 3.31 eV all of them do, a spread of 0.14 eV. The first polarisation lies along b and the last perpendicular to the ab plane, 90° apart.", "Up to 10 eV, the mean ε₂, smoothed by 0.1 eV, has peaks of 4.5 at 3.5 eV, 4.3 at 4.3 eV, 7.1 at 6.4 eV and 9.1 at 7.8 eV.", "Sunlight (AM1.5G) offers 2.3 mA/cm² above the band gap of 2.93 eV, of which a film 500 nm thick on a mirror, with no reflection at its front, absorbs 1.1 by direct transitions. With only the radiative loss of a perfect absorber with that gap, a film's efficiency would be 2.7%.", "Spin–orbit coupling, which is left out, narrows the least direct gap by 0.27 eV, and may move the onsets by as much."]}, "run_times": {"this_property": ["HSE06 single point with band energies (12 atoms, 4×4×4 k-mesh, bands at 6 k-points): 24 s on 16 vCPUs (Intel Xeon).", "r²SCAN single point with independent-particle optics (12 atoms, 5×5×5 k-mesh, 107 bands, k·p interpolation between the k-points): 57 s on 4 vCPUs (Intel Xeon).", "r²SCAN single point with independent-particle optics (12 atoms, 5×5×5 k-mesh, 1 k-point for the optics, 33 empty bands): 20 s on 4 vCPUs (Intel Xeon).", "Together these used 12 vCPU-minutes."]}}